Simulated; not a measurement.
{"series": "dissociative adsorption, as the site changes (reaction: Si₂H₆(g) → SiH₃* + SiH₃*; crystal: 4H-SiC; face: (0001) with bilayer steps; cover of the other sites: H)", "what_changes": "the site", "about": "These values are gathered from the members' own records, and the series may have further members that aren't given here. A pair of members is compared in the methods that have both. The methods disagree on it if two put it in opposite orders, each by more than any stated margin, and it's otherwise too close to tell if one is within that margin. Signs are counted likewise. A percentage is null where the mean size is within the margin. Agreement between methods doesn't show that they're right.", "quantities": [{"quantity": "the reaction energy, in eV", "methods_and_checks": ["Plane-wave PAW DFT on slabs in the DFT code, with no zero-point terms. A learned potential proposed the structures, r²SCAN+rVV10 converged them, and any other method is a single point on those. This sort of step missed our check against measurements. Against 3 measured activation energies of hydrides' and HCl's sticking on Si(001) and Ge(001), with zero-point terms added and the lowest of our mechanisms for each, r²SCAN+rVV10 was off by 0.33 eV on average (98% of their mean size), and too low in each. On the same structures the error was 0.26 eV (77%) in HSE06-D3(BJ), 0.21 eV (62%) in rev-vdW-DF2, 0.19 eV (57%) in RPBE. An apparent activation energy of sticking is only a rough measure of the saddle's energy from the gas. RPBE has no dispersion term, so can put a state that dispersion binds, as it does a large adsorbed molecule, far too high. The methods' agreement is therefore also counted without it."], "members": [{"member": "at an atom of a step's edge and a top atom bonded to it (bare C and bare Si)", "r²SCAN+rVV10": -2.59, "HSE06-D3(BJ)": -2.95, "rev-vdW-DF2": -2.47, "RPBE": -1.43, "ωB97M-V": -2.83}, {"member": "at two neighbouring atoms of a step's edge (bare C and bare C)", "r²SCAN+rVV10": -3.44, "HSE06-D3(BJ)": -4.02, "rev-vdW-DF2": -3.52, "RPBE": -2.21, "ωB97M-V": -4.15}], "agreement": {"margin": 0.03, "all methods but RPBE": {"on_each_member's_sign": {"agree": 2, "disagree": 0}, "on_each_pair's_order": {"agree": 1, "disagree": 0}}, "all methods": {"on_each_member's_sign": {"agree": 2, "disagree": 0}, "on_each_pair's_order": {"agree": 1, "disagree": 0}}, "HSE06-D3(BJ) against r²SCAN+rVV10": {"on_each_member's_sign": {"agree": 2, "disagree": 0}, "on_each_pair's_order": {"agree": 1, "disagree": 0}, "mean_difference": -0.47, "mean_absolute_difference_as_percent_of_the_mean_size": 15.6, "mean_absolute_difference_in_changes_between_members_as_percent_of_their_mean_size": 25.9}, "rev-vdW-DF2 against r²SCAN+rVV10": {"on_each_member's_sign": {"agree": 2, "disagree": 0}, "on_each_pair's_order": {"agree": 1, "disagree": 0}, "mean_difference": 0.02, "mean_absolute_difference_as_percent_of_the_mean_size": 3.3, "mean_absolute_difference_in_changes_between_members_as_percent_of_their_mean_size": 23.5}, "ωB97M-V against r²SCAN+rVV10": {"on_each_member's_sign": {"agree": 2, "disagree": 0}, "on_each_pair's_order": {"agree": 1, "disagree": 0}, "mean_difference": -0.475, "mean_absolute_difference_as_percent_of_the_mean_size": 15.8, "mean_absolute_difference_in_changes_between_members_as_percent_of_their_mean_size": 55.3}, "RPBE against r²SCAN+rVV10": {"on_each_member's_sign": {"agree": 2, "disagree": 0}, "on_each_pair's_order": {"agree": 1, "disagree": 0}, "mean_difference": 1.19, "mean_absolute_difference_as_percent_of_the_mean_size": 39.6, "mean_absolute_difference_in_changes_between_members_as_percent_of_their_mean_size": 8.2}}}]}